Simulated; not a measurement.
{"formula": "TiP2O7", "space_group": "Pa-3", "property": "Seebeck coefficient against doping and temperature", "of": {"carriers": "holes"}, "method": {"name": "Boltzmann equation at a constant relaxation time, on r²SCAN's bands with spin–orbit coupling", "program": "The DFT code and BoltzTraP2 26.3.1", "known_error": "In our only tests with gaps over 1 eV in r²SCAN, on three oxides and TiCoSb, whose gaps reach 2.2 eV, it fell short of all 14 measured coefficients, typically by a third. Our checks add no k-points between the lines that a note describes, so a value can occasionally be off by several times what they show, above all where many bands cross near an edge, as in a supercell."}, "notes": ["Each mass is that of one parabolic band with as many holes and the same conductivity or Seebeck coefficient.", "While one sign of carrier conducts, the coefficient depends on how the relaxation time changes with energy, and not on its length. The second set of values has scattering in proportion to the density of states, which in doped crystals missed measurements by more, nearly always falling short, and sometimes had the wrong sign.", "Doping only moves the Fermi level in the static crystal's bands, which is crude at 10²¹ per cm³. Phonon drag and polarons are left out, and whether the crystal can be so doped or so heated isn't calculated.", "The remaining notes are on the crystal's structure and ground state.", "A real form can lie above another if it is made at high pressure or temperature. DFT can also misrank two forms, as r²SCAN puts rutile above anatase, and hcp Co above bcc.", "In a wide-gap oxide of Ti, V, Nb, Ta, Mo or W, the gap in r²SCAN is typically 0 to 15% below the measured edge of absorption, by our tests."], "caution": "Some of these results are doubtful; see the notes after them.", "structure": {"cell": {"a": 8.142}, "sites": [["Ti", "4a", 0, 0, 0], ["P", "8c", 0.3883, 0.3883, 0.3883], ["O", "4b", 0.5, 0.5, 0.5], ["O", "24d", 0.0583, 0.7129, 0.4147]], "relaxed_in": "r²SCAN", "starting_structure": "a calculated one from the Materials Project"}, "values": {"net_doping_per_cm3": [1e+18, 1e+19, 1e+20, 1e+21], "seebeck_coefficient_microvolt_per_K": {"300 K": [807, 609, 410, 210], "600 K": [844, 646, 447, 247], "900 K": [876, 678, 479, 280]}, "seebeck_coefficient_with_scattering_by_density_of_states_microvolt_per_K": {"300 K": [822, 623, 425, 230], "600 K": [875, 677, 478, 280], "900 K": [903, 705, 506, 307]}, "conductivity_over_relaxation_time_1e18_per_ohm_m_s": {"300 K": [0.0027, 0.027, 0.26, 2.5], "600 K": [0.0018, 0.018, 0.18, 1.7], "900 K": [0.0015, 0.015, 0.15, 1.4]}, "fermi_level_below_the_valence_band_top_eV": {"300 K": [-0.2, -0.14, -0.08, -0.02], "600 K": [-0.44, -0.32, -0.2, -0.08], "900 K": [-0.68, -0.51, -0.33, -0.14]}, "conductivity_mass_in_electron_masses": {"300 K": [11, 11, 11, 11], "600 K": [16, 16, 16, 16], "900 K": [19, 19, 19, 20]}, "seebeck_mass_in_electron_masses": {"300 K": [11, 11, 11, 10], "600 K": [7.6, 7.6, 7.5, 7.2], "900 K": [6.4, 6.4, 6.4, 6.3]}, "highest_power_factor_over_relaxation_time_1e10_W_per_m_K2_s": {"300 K": 11, "600 K": 11, "900 K": 11}, "doping_at_that_power_factor_per_cm3": {"300 K": 1e+21, "600 K": 1e+21, "900 K": 1e+21}, "seebeck_coefficient_at_that_power_factor_microvolt_per_K": {"300 K": 210, "600 K": 247, "900 K": 280}, "gap_of_these_bands_eV": 3.29}, "ground_state": {"method": "r²SCAN", "program": "dft", "energy_above_hull_meV_per_atom": 26, "magnetic_order": "none"}, "notes_on_the_results": {"notes": ["The holes are so heavy that they may hop rather than move in bands, which the calculation assumes.", "The bands have a gap of 3.29 eV, against a gap of 3.29 eV without spin–orbit coupling.", "Within 0.3 eV of their top, the valence bands have maxima at X (3 valleys, shared by 2 bands), at a point near k = (0.19, 0.19, 0.19) (one valley, 0.04 eV lower), at M (3 valleys, 0.11 eV lower), at a point near k = (0.5, 0.29, 0) (one valley, 0.21 eV lower) and further off at other points. Here k is in the reciprocal axes of the conventional cell. Valleys with a barrier of under 15 meV between them count as one. Where two bands cross, the interpolation can make the crossing look like a valley.", "The sums count the calculated bands' states within 1.2 eV of the band edges, with BoltzTraP2's limit on the Fermi function's argument (fd._FD_XMAX) set to 60. For the second set, our script finds the mean squared velocity at each energy in bins of 0.005 meV, on up to eight randomly shifted k-meshes.", "BoltzTraP2 interpolated the bands from 126 k-points that symmetry leaves distinct, and misses further points near the edges by about 1 meV. The crystal's lattice planes lie up to 8.1 Å apart, so each k-point near a band edge was put on a line of 20 across the zone, at right angles to those planes. As a check, the sums were repeated with lines of half as many, with other random shifts. That changes the given tables of Seebeck coefficients and conductivities by 5% or less, with a coefficient's size taken as at least 86 μV/K and at most 500.", "The highest power factor is sought among the dopings of 10¹⁷ to 10²¹ per cm³ that give the coefficient the carriers' own sign, and leave the Fermi level within 0.5 eV of the gap. At 300, 600 and 900 K it is still rising at one of those limits.", "The remaining notes are on the crystal's structure and ground state.", "The crystal lies 26 meV per atom above another structure of this formula, one built by analogy with a form of TiAs₂O₇, in space group P2_1/c."]}, "run_times": {"this_property": ["r²SCAN+SOC single point with band energies, 2 runs (40 atoms, 3×3×3 k-mesh): 18 s (bands at 11 k-points) and 57 s (bands at 42 k-points) on 16 vCPUs (AMD EPYC).", "r²SCAN+SOC single point with band energies (40 atoms, 3×3×3 k-mesh, bands at 111 k-points): 2.6 min on 16 vCPUs (Intel Xeon).", "BoltzTraP2, band interpolation and Boltzmann transport, 2 runs (40 atoms, 30 bands): 12 s (126 irreducible k-points) and 15 s (56 irreducible k-points) on 4 vCPUs (AMD EPYC).", "BoltzTraP2, band interpolation and search for valleys (40 atoms, 30 bands, 21 irreducible k-points): 2 s on 4 vCPUs (Intel Xeon).", "Together these used 63 vCPU-minutes."]}}